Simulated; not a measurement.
{"formula": "La2GaAl2", "space_group": "C2/m", "property": "electric field gradients and quadrupole couplings", "method": {"name": "r²SCAN", "program": "dft", "known_error": "In our tests on 74 crystals, 83 quadrupole couplings of various elements lay typically 10% from the measured ones, and within 25% four times in five, though small ones can be far off."}, "notes": ["The gradients are for atoms at rest. Vzz is the tensor's principal value of largest size. A coupling is the size of eQVzz/h, for the isotope's tabulated quadrupole moment Q (Stone, IAEA, INDC(NDS)-0833, 2021). A site's number counts its element's sites in the structure's order."], "caution": "Some of these results are doubtful; see the notes after them.", "structure": {"cell": {"a": 11.75, "b": 4.384, "c": 11.503, "beta": 117.31}, "sites": [["La", "4i", 0.1165, 0, 0.4076], ["La", "4i", 0.2866, 0, 0.8534], ["Ga", "4i", 0.4418, 0, 0.1877], ["Al", "4i", 0.033, 0, 0.9093], ["Al", "4i", 0.392, 0, 0.384]], "relaxed_in": "r²SCAN", "starting_structure": "a calculated one from the Alexandria database"}, "values": {"sites": {"La1": {"Vzz_1e21_V_per_m2": -12.5, "asymmetry": 0.73, "isotope": "139La", "quadrupole_coupling_size_MHz": 62.4, "highest_NQR_line_MHz": 12.6}, "La2": {"Vzz_1e21_V_per_m2": 2.21, "asymmetry": 0.42, "isotope": "139La", "quadrupole_coupling_size_MHz": 11.0, "highest_NQR_line_MHz": 2.31}, "Ga": {"Vzz_1e21_V_per_m2": -1.27, "asymmetry": 0.28, "isotope": "69Ga", "quadrupole_coupling_size_MHz": 5.25, "highest_NQR_line_MHz": 2.66}, "Al1": {"Vzz_1e21_V_per_m2": -0.9, "asymmetry": 0.23, "Vzz_axis": "towards a neighbouring Al", "isotope": "27Al", "quadrupole_coupling_size_MHz": 3.2, "highest_NQR_line_MHz": 0.951}, "Al2": {"Vzz_1e21_V_per_m2": -0.62, "asymmetry": 0.54, "Vzz_axis": "at 27° to its shortest bond (to Ga)", "isotope": "27Al", "quadrupole_coupling_size_MHz": 2.19, "highest_NQR_line_MHz": 0.624}}}, "ground_state": {"method": "r²SCAN", "program": "dft", "energy_above_hull_meV_per_atom": 46, "magnetic_order": "none"}, "notes_on_the_results": {"notes": ["By Löwdin's projections, Al1's p orbital along the axis of Vzz holds 0.75 electrons, and the two across it 0.76 each on average; Al2's p orbital along the axis of Vzz holds 0.78 electrons, and the two across it 0.76 each on average. These counts move charge from anions to cations, so they compare only between sites with like neighbours, and to about 0.03 electron. In our tests an imbalance of under 0.2 electron followed the gradient poorly.", "At La1, La2 and Ga, a coarser mesh of k-points may change the gradient by up to a quarter, or by 0.04 × 10²¹ V/m² where it is small."]}, "run_times": {"this_property": ["r²SCAN single point with electric field gradients, 2 runs (10 atoms): 21 s (810 k-points) and 31 s (1,680 k-points) on 16 vCPUs (AMD EPYC).", "r²SCAN single point (10 atoms, 400 k-points): 18 s on 16 vCPUs (AMD EPYC).", "Together these used 19 vCPU-minutes."]}}